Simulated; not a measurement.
{"formula": "NaPbB5O9", "space_group": "P2_1/c", "property": "point defect", "of": {"defect": "Na on Pb's site"}, "method": {"name": "DD-RSH-CAM supercell at one k-point, with the atoms held where r²SCAN left them after a search in PBEsol, and corrected for its size", "program": "VASP 6.6.1, with our DFT code for the band gap and the permittivities, and pydefect 0.10.1 for the correction"}, "notes": ["Charges from +1 to −1 were calculated, in a supercell of 128 atoms whose images lie 9.4 Å apart. There, at one mean-value k-point, away from Γ, VASP relaxed ten defect structures with PBEsol, and then, with r²SCAN, the best at each charge that the defect held. A relaxation stops, often at its first step in the second functional, once it is predicted to gain under 4 meV more in the first or 8 meV in the second, and that gain is counted. One that runs out of steps may have up to 50 meV left. The size correction (after Kumagai and Oba) uses a static permittivity of 6.2 to 10.6 by axis.", "Only the nearest neighbours are listed, so longer bonds may be left out.", "In our tests on nine oxides of Zn, Cd or main-group metals, DD-RSH-CAM's gap was always wider than the measured one, by 0.7 eV on average. So this gap may be too wide, and levels may lie nearer one edge or both than is given.", "The remaining notes are on the crystal's structure and ground state.", "The gap in r²SCAN is typically 20 to 30% too narrow, by our tests.", "With spin–orbit coupling a gap in r²SCAN is usually too narrow, so it needn't be nearer the real one than the gap without."], "caution": "Some of these results are doubtful; see the notes after them.", "structure": {"cell": {"a": 6.525, "b": 13.067, "c": 8.594, "beta": 104.74}, "sites": [["Na", "4e", 0.0351, 0.0886, 0.3704], ["Pb", "4e", 0.4107, 0.7112, 0.4442], ["B", "4e", 0.0449, 0.1516, 0.8535], ["B", "4e", 0.0806, 0.2455, 0.1178], ["B", "4e", 0.2934, 0.5516, 0.7538], ["B", "4e", 0.3349, 0.1129, 0.7257], ["B", "4e", 0.4105, 0.562, 0.1314], ["O", "4e", 0.0044, 0.6733, 0.4933], ["O", "4e", 0.0107, 0.7436, 0.7556], ["O", "4e", 0.0828, 0.5636, 0.7211], ["O", "4e", 0.2463, 0.1934, 0.6024], ["O", "4e", 0.267, 0.1287, 0.8706], ["O", "4e", 0.2722, 0.0139, 0.6492], ["O", "4e", 0.3334, 0.6526, 0.0731], ["O", "4e", 0.3715, 0.0426, 0.3181], ["O", "4e", 0.4309, 0.6264, 0.7312]], "relaxed_in": "r²SCAN", "starting_structure": "a measured one from the Crystallography Open Database"}, "values": {"host_band_gap_eV": 7.85, "stable_charges": [0, -1], "further_charges_may_be_stable": true, "transition_levels": [{"charges": "0/-1", "above_valence_band_eV": 2.48, "below_conduction_band_eV": 5.37}]}, "ground_state": {"method": "r²SCAN", "program": "our DFT code", "energy_above_hull_meV_per_atom": 0, "magnetic_order": "none"}, "notes_on_the_results": {"notes": ["VASP then ran DD-RSH-CAM on three of the defect's structures and on the perfect cell, with the atoms held. Those are the states that were stable in r²SCAN or might become so, and the hybrid hasn't tested any other charge. The valence-band top is the perfect cell's highest level, moved by r²SCAN's step from its k-point to the true top, and the gap of 7.8 eV is DD-RSH-CAM's by our DFT code. These values leave out spin–orbit coupling, which narrows the ground state's gap by 0.43 eV. DD-RSH-CAM's share of exact exchange falls from 100% at short range to 35% at long range, which is the inverse of the crystal's electronic permittivity, and is half way between at 0.4 Å.", "As the Fermi level rises through the gap, the defect's charge goes from 0 to −1. (0/−1) lies 2.48 eV above the valence-band top and 5.37 eV below the conduction-band bottom. No positive state was found to be stable in the gap (but no starting structure put a second hole into the first one's distortion).", "Counting from the valence-band top, the study from r²SCAN's energies, in HSE06's gap of 5.9 eV, has (0/−1) at 2.07 eV. That puts (0/−1) 3.88 eV below HSE06's conduction-band bottom. That study's energy at a charge of 0 isn't plain r²SCAN's, whose self-interaction tends to spread a carrier. The trapped hole's energy is taken from its orbital, as calculated in the same structure without that carrier.", "At a charge of −1, it has 4 O at 2.20 to 2.64 Å, where Pb had 4 O at 2.22 to 2.68 Å, and lies 0.3 Å off the site. At a charge of 0, with one unpaired electron and 89% of the atoms' spin on one O, it has 6 O at 2.30 to 2.80 Å, where Pb had 6 O at 2.22 to 2.83 Å (of which 1 O is now 2.88 Å away), and lies 0.3 Å off the site.", "At a charge of 0, DD-RSH-CAM leaves a force of 1.3 eV/Å, net of any in the perfect cell, on an atom, so that state might gain up to some tenths of an eV by relaxing. With self-interaction taken out, the study in r²SCAN traps a hole 2.07 eV from the valence-band top, at a charge of 0. Methods can differ by half an eV or more on such a carrier, even on one structure.", "The remaining notes are on the crystal's structure and ground state.", "The ground state's band edges weren't searched for again with spin–orbit coupling, so its gap with that may be too wide."], "on_the_method": {"known_error": "This sort of defect wasn't checked systematically, but donors' levels deeper than 0.1 eV were 0.4 eV from measured ones on average, and anion vacancies' 0.2 eV."}}, "run_times": {"this_property": ["Our DFT code, r²SCAN DFPT permittivity and Born charges with their ground state (64 atoms, 20 k-points, further k-points of its own for the field's response): 32 s on 16 vCPUs (AMD EPYC).", "Our DFT code, RPA@r²SCAN dielectric matrix at one q-point with its ground state (64 atoms, 2 k-points, 2,956 empty bands, 100 eV screening cutoff): 5.5 min on 16 vCPUs (AMD EPYC).", "Our DFT code, DD-RSH-CAM single point (64 atoms, 8 k-points): 2.7 min on 32 vCPUs (AMD EPYC).", "Our DFT code, DD-RSH-CAM's screened stand-in single point with band energies (64 atoms, 8 k-points, bands at 1 k-point): 3.6 min on 32 vCPUs (AMD EPYC).", "Our DFT code, r²SCAN single point (64 atoms, 20 k-points): 11 s on 16 vCPUs (AMD EPYC).", "Our DFT code, HSE06 single point with band energies (64 atoms, 8 k-points, bands at 1 k-point): 4.0 min on 32 vCPUs (AMD EPYC).", "Our DFT code, r²SCAN single point with band energies (64 atoms, 45 k-points, bands at 4 k-points): 17 s on 16 vCPUs (AMD EPYC).", "Our DFT code, r²SCAN DFPT Γ-point phonons, permittivity and Born charges with their ground state (64 atoms, 20 k-points, further k-points of its own for the field's response): 5.8 min on 16 vCPUs (AMD EPYC).", "pydefect, finite-size charge corrections, 20 runs: 2 to 4 s each on 4 vCPUs, summing to 62 s.", "Its runs, timed or not, include those on the perfect crystal, and the semilocal search for the defect's structures."]}}